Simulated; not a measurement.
{"formula": "LaMnSb2", "space_group": "P4/nmm", "property": "Mössbauer parameters", "of": {"nucleus": "121Sb"}, "method": {"name": "r²SCAN+rVV10", "program": "dft", "known_error": "In our tests its isomer shifts missed 16 measured ones by 0.5 mm/s on average, and its quadrupole couplings missed 83 measured ones of various elements, three of them Sb's, by 10% in the median."}, "notes": ["The parameters are for atoms at rest. Velocities are for the γ ray of 37.13 keV. The coupling is eQVzz, for the ground level's tabulated quadrupole moment Q of −543 mb (Stone, IAEA, INDC(NDS)-0833, 2021). A site's number counts its element's sites in the structure's order.", "The hyperfine field rests on the calculated magnetic order, leaves out its orbital and dipolar parts, and isn't given as a value. At Sb in Pd₂MnSb it was 15% too large (Phys. Rev. C 13, OSTI 7362589).", "The isomer shift is against InSb, from the density at the nucleus by a straight line that is fitted to the measured shifts of 16 sites. In our tests that line put InSb itself at +0.47 mm/s, and not at zero. How well it ranks similar crystals hasn't been tested.", "Spin–orbit coupling is left out, which can move the gradients at and beside Sb. In our tests it moved some heavy elements' by next to nothing, and Bi's in Bi₂Se₃ by over half.", "The gradients are those of the magnetic state, whose order, uneven filling of the orbitals or slight distortion can give a site a gradient or an asymmetry that the structure's symmetry forbids.", "The remaining notes are on the crystal's structure and ground state.", "r²SCAN+rVV10 can give a metal moments that are too large, or that the real one lacks, and can choose the wrong order."], "caution": "The crystal's structure or ground state is in some doubt; see the notes after the results.", "structure": {"origin_choice": 2, "cell": {"a": 4.352, "c": 11.139}, "sites": [["La", "2c", 0.25, 0.25, 0.2713], ["Mn", "2a", 0.75, 0.25, 0], ["Sb", "2b", 0.75, 0.25, 0.5], ["Sb", "2c", 0.25, 0.25, 0.8393]], "relaxed_in": "r²SCAN+rVV10", "starting_structure": "a calculated one from the Open Quantum Materials Database"}, "values": {"sites": {"Sb1": {"isomer_shift_mm_per_s": -0.87, "quadrupole_coupling_mm_per_s": 16.84, "Vzz_1e21_V_per_m2": -38.4, "asymmetry": 0, "Vzz_axis": "along c", "contact_hyperfine_field_T": null}, "Sb2": {"isomer_shift_mm_per_s": 1.48, "quadrupole_coupling_mm_per_s": -2.17, "Vzz_1e21_V_per_m2": 4.96, "asymmetry": 0, "Vzz_axis": "along c", "contact_hyperfine_field_T": null}}, "mean_isomer_shift_mm_per_s": 0.3}, "ground_state": {"method": "r²SCAN+rVV10", "program": "dft", "energy_above_hull_meV_per_atom": 16, "magnetic_order": "antiferromagnetic", "kind_of_order_is_decided_in_this_method": false}, "notes_on_the_results": {"notes": ["At Sb1 the calculation gives a contact hyperfine field of zero.", "At Sb2 the calculation gives a contact hyperfine field of size 8.7 T.", "By Löwdin's projections, Sb1's valence shell holds 1.64 s and 3.40 p electrons, of which the p orbital along the axis of Vzz holds 1.39 electrons, and the two across it 1.01 each on average; Sb2's valence shell holds 1.59 s and 4.08 p electrons, of which the p orbital along the axis of Vzz holds 1.36 electrons, and the two across it 1.36 each on average. These counts move charge from anions to cations, so they compare only between sites with like neighbours, and to about 0.03 electron. In our tests such counts followed large changes of a gradient, but not always those of about 10%. In a few test crystals an s electron was worth about −19 mm/s of shift, and a p electron +1.", "The remaining notes are on the crystal's structure and ground state.", "The magnetic order is undecided, since the lowest states are too close to rank with confidence."]}, "run_times": {"this_property": ["r²SCAN+rVV10 single point with electric field gradients, 2 runs (16 atoms, spin-polarised): 30 s (256 k-points) and 37 s (484 k-points) on 16 vCPUs (AMD EPYC).", "r²SCAN+rVV10 single point (16 atoms, 256 k-points, spin-polarised): 50 s on 16 vCPUs (Intel Xeon).", "Together these used 31 vCPU-minutes."]}}